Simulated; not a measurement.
{"series": "β-Hydride elimination from nPr in M(nPr)2, in the gas", "what_changes": "the central atom, M", "about": "These values are gathered from the members' own records, and the series may have further members that aren't given here. A pair of members is compared in the methods that have both. The methods disagree on it if two put it in opposite orders, each by more than any stated margin, and it's otherwise too close to tell if one is within that margin. Signs are counted likewise. A percentage is null where the mean size is within the margin. Agreement between methods doesn't show that they're right.", "quantities": [{"quantity": "the reaction's enthalpy at 298 K, in kJ/mol", "methods_and_checks": ["Single points, in Gaussian bases, on PBE0-D3(BJ) structures, with shared vibrational and spin–orbit terms. CCSD(T) is in a triple-zeta basis, with MP2's correction to quadruple zeta. A member may never have been made. The check that follows covers only the members that are marked as within it. On 16 measured enthalpies of reductive elimination (of H2, CH4, SiH4 or a halogen, mostly from groups 13 and 14), ωB97M-V is off by a mean of 11 kJ/mol (3.7%), and passes the marks that were set beforehand."], "members": [{"member": "Mg(nPr)2", "ωB97M-V": 87.3, "PBE0-D3(BJ)": 100.0, "r²SCAN-D4": 91.1, "ωB97M(2)": 89.7, "CCSD(T)": 88.5}, {"member": "Zn(nPr)2", "ωB97M-V": 92.2, "PBE0-D3(BJ)": 104.9, "r²SCAN-D4": 97.5, "ωB97M(2)": 97.8, "CCSD(T)": 100.9}, {"member": "Se(nPr)2", "ωB97M-V": 81.7, "PBE0-D3(BJ)": 93.0, "r²SCAN-D4": 83.9, "ωB97M(2)": 85.4, "CCSD(T)": 81.9}, {"member": "Te(nPr)2", "ωB97M-V": 86.3, "PBE0-D3(BJ)": 97.3, "r²SCAN-D4": 88.7, "ωB97M(2)": 90.9, "CCSD(T)": 88.3}], "agreement": {"margin": 4.0, "all methods": {"on_each_member's_sign": {"agree": 4, "disagree": 0}, "on_each_pair's_order": {"agree": 5, "disagree": 0, "too_close_to_tell": 1}}, "PBE0-D3(BJ) against ωB97M-V": {"on_each_member's_sign": {"agree": 4, "disagree": 0}, "on_each_pair's_order": {"agree": 5, "disagree": 0, "too_close_to_tell": 1}, "mean_difference": 11.9, "mean_absolute_difference_as_percent_of_the_mean_size": 13.7, "mean_absolute_difference_in_changes_between_members_as_percent_of_their_mean_size": 20.0}, "r²SCAN-D4 against ωB97M-V": {"on_each_member's_sign": {"agree": 4, "disagree": 0}, "on_each_pair's_order": {"agree": 5, "disagree": 0, "too_close_to_tell": 1}, "mean_difference": 3.43, "mean_absolute_difference_as_percent_of_the_mean_size": 3.9, "mean_absolute_difference_in_changes_between_members_as_percent_of_their_mean_size": 32.9}, "ωB97M(2) against ωB97M-V": {"on_each_member's_sign": {"agree": 4, "disagree": 0}, "on_each_pair's_order": {"agree": 5, "disagree": 0, "too_close_to_tell": 1}, "mean_difference": 4.08, "mean_absolute_difference_as_percent_of_the_mean_size": 4.7, "mean_absolute_difference_in_changes_between_members_as_percent_of_their_mean_size": 32.3}, "CCSD(T) against ωB97M-V": {"on_each_member's_sign": {"agree": 4, "disagree": 0}, "on_each_pair's_order": {"agree": 5, "disagree": 0, "too_close_to_tell": 1}, "mean_difference": 3.03, "mean_absolute_difference_as_percent_of_the_mean_size": 3.5, "mean_absolute_difference_in_changes_between_members_as_percent_of_their_mean_size": 80.9}}}, {"quantity": "the saddle point's enthalpy over the separate reactants at 298 K, in kJ/mol", "methods_and_checks": ["Single points, in Gaussian bases, on PBE0-D3(BJ) structures, with shared vibrational and spin–orbit terms. CCSD(T) is in a triple-zeta basis, with MP2's correction to quadruple zeta. A member may never have been made. The check that follows covers only the members that are marked as within it. A check on 9 measured activation energies (of β-hydride elimination from alkyls of B, Al and Ga, and of the decay of SiH4, Si2H6 and GeH4) missed its marks, as only 5 gave a saddle in PBE0. With ωB97M-V added for such saddles, 9 of the same cases give one, and ωB97M-V is off by a mean of 10 kJ/mol (6.3%), and most on Si2H6, whose saddle lies under its products. Its changes between like molecules are 83% off, and too few are clear for a verdict."], "members": [{"member": "Mg(nPr)2", "ωB97M-V": 129.4, "PBE0-D3(BJ)": 122.7, "r²SCAN-D4": 107.5, "ωB97M(2)": 134.3, "CCSD(T)": 131.0}, {"member": "Zn(nPr)2", "ωB97M-V": 178.9, "PBE0-D3(BJ)": 174.5, "r²SCAN-D4": 159.9, "ωB97M(2)": 180.2, "CCSD(T)": 177.8}, {"member": "Se(nPr)2", "ωB97M-V": 287.9, "PBE0-D3(BJ)": 267.0, "r²SCAN-D4": 249.3, "ωB97M(2)": 288.5, "CCSD(T)": 275.6}], "agreement": {"margin": 4.0, "all methods": {"on_each_member's_sign": {"agree": 3, "disagree": 0}, "on_each_pair's_order": {"agree": 3, "disagree": 0}}, "PBE0-D3(BJ) against ωB97M-V": {"on_each_member's_sign": {"agree": 3, "disagree": 0}, "on_each_pair's_order": {"agree": 3, "disagree": 0}, "mean_difference": -10.7, "mean_absolute_difference_as_percent_of_the_mean_size": 5.4, "mean_absolute_difference_in_changes_between_members_as_percent_of_their_mean_size": 10.4}, "r²SCAN-D4 against ωB97M-V": {"on_each_member's_sign": {"agree": 3, "disagree": 0}, "on_each_pair's_order": {"agree": 3, "disagree": 0}, "mean_difference": -26.5, "mean_absolute_difference_as_percent_of_the_mean_size": 13.3, "mean_absolute_difference_in_changes_between_members_as_percent_of_their_mean_size": 12.4}, "ωB97M(2) against ωB97M-V": {"on_each_member's_sign": {"agree": 3, "disagree": 0}, "on_each_pair's_order": {"agree": 3, "disagree": 0}, "mean_difference": 2.27, "mean_absolute_difference_as_percent_of_the_mean_size": 1.1, "mean_absolute_difference_in_changes_between_members_as_percent_of_their_mean_size": 2.7}, "CCSD(T) against ωB97M-V": {"on_each_member's_sign": {"agree": 3, "disagree": 0}, "on_each_pair's_order": {"agree": 3, "disagree": 0}, "mean_difference": -3.93, "mean_absolute_difference_as_percent_of_the_mean_size": 2.5, "mean_absolute_difference_in_changes_between_members_as_percent_of_their_mean_size": 8.8}}}]}